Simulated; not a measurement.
{"formula": "Ni4AuSe8", "space_group": "F-43m", "property": "electric field gradients and quadrupole couplings", "method": {"name": "r²SCAN", "program": "our DFT code", "known_error": "In our tests on 74 crystals, 83 quadrupole couplings of various elements lay typically 10% from the measured ones, and within 25% four times in five, though small ones can be far off."}, "notes": ["The gradients are for atoms at rest. Vzz is the tensor's principal value of largest size. A coupling is the size of eQVzz/h, for the isotope's tabulated quadrupole moment Q (Stone, IAEA, INDC(NDS)-0833, 2021). A site's number counts its element's sites in the structure's order.", "Spin–orbit coupling is left out, which can move the gradients at and beside Au. In our tests it moved some heavy elements' by next to nothing, and Bi's in Bi₂Se₃ by over half.", "The gradient at Ni is less sure than the known error says. In our repeats of gradients over 0.3 × 10²¹ V/m² that passed our other checks, our DFT code's and VASP's sizes differed by over a quarter at 17 of 48 sites of Ni and 12 of 44 of Ir, against 4% of all others."], "caution": "Some of these results are doubtful; see the notes after them.", "values": {"sites": {"Ni": {"Vzz_1e21_V_per_m2": -0.64, "asymmetry": 0.0, "Vzz_axis": "along ⟨111⟩", "isotope": "61Ni", "quadrupole_coupling_size_MHz": 2.52, "highest_NQR_line_MHz": 1.26}, "Au": {"Vzz_1e21_V_per_m2": 0.0}, "Se1": {"Vzz_1e21_V_per_m2": 5.05, "asymmetry": 0.0}, "Se2": {"Vzz_1e21_V_per_m2": -0.11, "asymmetry": 0.0}}}, "structure": {"cell": {"a": 10.15}, "sites": [["Ni", "16e", 0.3785, 0.3785, 0.3785], ["Au", "4a", 0, 0, 0], ["Se", "16e", 0.1417, 0.1417, 0.1417], ["Se", "16e", 0.6129, 0.6129, 0.6129]], "relaxed_in": "r²SCAN", "starting_structure": "a calculated one from the Alexandria database"}, "ground_state": {"method": "r²SCAN", "program": "our DFT code", "energy_above_hull_meV_per_atom": 45, "magnetic_order": "none"}, "notes_on_the_results": {"notes": ["Among the atoms of Ni, Vzz lies along 4 different directions.", "By Löwdin's projections, Ni's d orbitals hold 8.67 electrons, and dxy + dx²−y² − (dxz + dyz)/2 − dz² is +0.02, with z along the axis of Vzz. These counts move charge from anions to cations, so they compare only between sites with like neighbours, and to about 0.03 electron. A positive imbalance makes Vzz more positive, but uneven p orbitals, which aren't counted, often outweigh it.", "At Se1 and Se2, a coarser mesh of k-points may change the gradient by up to a quarter, or by 0.04 × 10²¹ V/m² where it is small."]}, "run_times": {"this_property": ["Our DFT code, r²SCAN single point with electric field gradients, 2 runs (13 atoms): 16 s (7×7×7 k-mesh) and 25 s (9×9×9 k-mesh) on 4 vCPUs (AMD EPYC).", "Our DFT code, r²SCAN single point (13 atoms, 7×7×7 k-mesh): 21 s on 4 vCPUs (AMD EPYC).", "Together these used 4.1 vCPU-minutes."]}}